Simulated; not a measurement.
{"formula": "Mg6Se5S", "space_group": "C2/m", "property": "quasiparticle band gap", "method": {"name": "G₀W₀ from r²SCAN, without phonons or spin–orbit coupling, but for the values that name the coupling", "program": "dft", "known_error": "In our tests on 44 semiconductors without heavy atoms, none an oxide, G₀W₀ from r²SCAN missed the measured band gap by 0.15 eV on average, and was more often too wide."}, "notes": ["For the gap with spin–orbit coupling, each band edge is moved as the coupling moves it in r²SCAN.", "Excitons absorb light below this gap: by some tens of meV in a covalent semiconductor, by up to several tenths of an eV in an oxide, and by 1 to 4 eV where molecular ions or separate groups, such as NO₂⁻ or VO₄³⁻, hold them.", "The DFT code gives the quasiparticle levels, and our own scripts extrapolate them in plane waves and k-points and interpolate them onto a denser mesh of k-points.", "Coordinates of k are in the reciprocal axes of the conventional cell."], "caution": "Some of these results are doubtful; see the notes after them.", "values": {"band_gap_eV": 3.66, "gap_type": "indirect", "valence_top_at": "Γ", "conduction_bottom_at": "zone-boundary point k = (0.5, 0.5, −0.5)", "least_direct_gap_eV": 3.79, "least_direct_gap_at": "zone-boundary point k = (0, 1, 0)", "numerical_error_eV": 0.09, "quasiparticle_weight_at_valence_top": 0.79, "quasiparticle_weight_at_conduction_bottom": 0.82, "gap_between_the_same_states_in_r²SCAN_eV": 2.58, "gap_between_the_same_states_with_bare_exchange_eV": 8.5, "band_gap_with_spin_orbit_eV": 3.54, "least_direct_gap_with_spin_orbit_eV": 3.78}, "structure": {"cell": {"a": 6.65, "b": 11.519, "c": 6.648, "beta": 109.47}, "sites": [["Mg", "4i", 0.2573, 0, 0.7463], ["Mg", "8j", 0.2447, 0.3375, 0.7469], ["Se", "2a", 0, 0, 0], ["Se", "4g", 0, 0.3331, 0], ["Se", "4h", 0, 0.1669, 0.5], ["S", "2d", 0, 0.5, 0.5]], "relaxed_in": "r²SCAN", "starting_structure": "a calculated one from the Alexandria database"}, "ground_state": {"method": "r²SCAN", "program": "dft", "energy_above_hull_meV_per_atom": 16, "band_gap_eV": 2.58, "magnetic_order": "none"}, "notes_on_the_results": {"notes": ["In r²SCAN the conduction-band bottom is at the zone-boundary point k = (0, 1, 0), where G₀W₀'s band is too near its own bottom to tell which is lower.", "On 27 k-points, with the screening and the empty bands cut off at 100 eV, G₀W₀'s gap is an unconverged 3.34 eV. Extrapolating the mesh, from 12 and 27 points, changes that by +0.04 eV. Extrapolating the basis, by runs with harder PAW files and cutoffs of up to 260 eV on a coarser mesh, and by a remainder that is fitted to higher cutoffs in small cells, changes it by +0.28 eV. An edge lies between the mesh's points, where the correction is interpolated. The numerical error is about ±0.09 eV, mostly from the basis."]}, "run_times": {"this_property": ["G₀W₀@r²SCAN quasiparticle energies with their ground state, 4 runs (12 atoms): from 12 s (4 k-points, 618 bands, 100 eV screening cutoff) to 32 s (4 k-points, 1,228 bands, 165 eV screening cutoff) on 4 vCPUs (AMD EPYC), summing to 84 s.", "G₀W₀@r²SCAN quasiparticle energies with their ground state, 2 runs (12 atoms): 15 s (3×3×3 k-mesh, 618 bands, 100 eV screening cutoff) and 22 s (4 k-points, 2,359 bands, 260 eV screening cutoff) on 16 vCPUs (AMD EPYC).", "r²SCAN single point with band energies (12 atoms, 36 k-points, bands at 11 k-points): 10 s on 4 vCPUs (AMD EPYC).", "r²SCAN+SOC single point with band energies (12 atoms, 36 k-points, with a search for the band edges over many further k-points): 16 s on 16 vCPUs (AMD EPYC).", "Together these used 20 vCPU-minutes."]}}